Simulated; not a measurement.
{"formula": "MgNiGa6", "space_group": "R-3m", "property": "orbital make-up of the electronic states", "method": {"name": "r²SCAN, with Löwdin's projections of the states", "program": "our DFT code", "known_error": "In our tests on 61 crystals, our DFT code and VASP agreed within 0.05 eV on a centre and 1 point on a share nine times in ten, but another choice of orbitals often changes a share by 10 to 60% of itself, and typically moves a centre by 0.1 eV, or by 0.3 for an early metal's d and 0.7 for a metal's p."}, "notes": ["Our DFT code projects the states on free atoms' orbitals, made orthogonal by Löwdin's method, and our own script averages over energy, so counts and shares are approximate.", "A shell's centre is the mean energy of the middle 80% of its filled states, over all its element's atoms, and its marks are the means around their 10% and 90% points. Its count includes its share of the bonds, so a formally empty shell has one too.", "Energies are from the Fermi level, and states are counted down to −12 eV, or −17 for Ga 4s and Ga 4p. A shell may have gaps between its marks, so its centre is a mean and needn't be a level. Weight in a distant band can pull a mark far out, and the centre too.", "Densities of states are of both spins, and are converged to about 5%, except beside narrow peaks and in dips. Those at the Fermi level are averaged over about 0.1 eV, so beside a steep edge they take in its tail.", "The rest of the states lies in shells that aren't named, such as most elements' outer s, or in no orbital, as between the atoms. Most metals' empty p shells aren't projected on, so their neighbours' counts and shares take in part of that weight."], "structure": {"cell": {"a": 8.452, "c": 6.883}, "sites": [["Mg", "3a", 0, 0, 0], ["Ni", "3b", 0, 0, 0.5], ["Ga", "18h", 0.1409, 0.8591, 0.6544]], "relaxed_in": "r²SCAN", "starting_structure": "a calculated one from the Alexandria database"}, "values": {"filled_shells": {"Ni 3d": {"electrons_per_atom": 8.8, "centre_eV": -2.74, "lower_mark_eV": -3.9, "upper_mark_eV": -1.6}, "Ga 4s": {"electrons_per_atom": 1.2, "centre_eV": -6.13, "lower_mark_eV": -9.8, "upper_mark_eV": -2.0}, "Ga 4p": {"electrons_per_atom": 2.1, "centre_eV": -3.85, "lower_mark_eV": -8.6, "upper_mark_eV": -0.8}}, "states_at_the_fermi_level_per_eV_per_atom": 0.3, "mean_states_per_eV_per_atom_in_ranges_from_the_fermi_level": {"−1.5 to 0 eV": 0.34, "−0.3 to 0 eV": 0.25, "0 to 0.3 eV": 0.33, "0 to 1.5 eV": 0.36}, "shares_at_the_fermi_level_percent": {"Ga 4p": 60, "Ga 4s": 23, "Ni 3d": 12, "the rest": 5}, "states_at_the_fermi_level_per_eV_per_atom_of_its_element": {"Ni 3d": 0.28, "Ga 4s": 0.092, "Ga 4p": 0.24}}, "ground_state": {"method": "r²SCAN", "program": "our DFT code", "energy_above_hull_meV_per_atom": 128, "magnetic_order": "none"}, "notes_on_the_results": {"notes": ["Within 1.5 eV of the Fermi level the density of states, per eV and atom and averaged over about 0.1 eV, is highest (0.43) at −1.25 eV. Within 1.5 eV of the Fermi level it is lowest (0.21) at −0.25 eV."]}, "run_times": {"this_property": ["Our DFT code, r²SCAN single point with density of states (8 atoms, 7×7×7 k-mesh, 13×13×13 k-mesh for the density of states): 17 s on 16 vCPUs (AMD EPYC)."]}}